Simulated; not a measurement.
{"material": "Fd-3m LaMg₂(110) on Pm-3m NiAl(110)", "family": "joints between two conductors", "design": {"substrate": "NiAl", "film": "LaMg2", "fit": 1}, "method": "One abrupt interface between two stoichiometric slabs in vacuum, at 0 K, with the film strained to the substrate. Indices are on the axes of each space group's standard setting. Each crystal was relaxed beforehand in r²SCAN+rVV10 in VASP. The learned potential PET-MAD ranked its faces and endings, and with D3 chose the arrangement, and but for magnetic metals and some other magnets set the film's thinning and inner displacements and each slab's far face, which DFT holds as they are. r²SCAN+rVV10 in our DFT code (PAW, 480 eV, dipole correction) relaxed up to 6 Å on each side of the interface, and the same atoms of each slab alone, for up to three pairs of endings. The values are those of the pair with the highest work of separation less the cost of its two cuts, which is the potential's less what the bare slabs gain in DFT.", "check_against_measurements": {"summary": "The works were compared with published values for 30 pairs. The 6 pairs of solid elements, whose values rest on estimated surface energies, were 0.27 J/m² off (root mean square), but the 24 of a metal on a carbide, nitride or boride, mostly measured as liquid drops and then raised by 28% (the median by which the solid metals' calculated surface energies exceed their liquids' measured surface tensions), were 1.3 J/m² too high on average, and their differences hardly beat predicting none (1.15 against 1.26 J/m²). The work functions of 41 faces, nearly all of elements, were 0.31 eV off, and 0.11 eV too low on average. Works between other compounds, and the distance, are unchecked. About a fifth of the library was added after this comparison: most of its magnets, ordered alloys and semimetals, every crystal of over 24 atoms, and those with Pr, Nd or a noble gas.", "properties": {"work of separation": {"bar": "missed, with an error in a change of 1.18 J/m², against a bar of 0.45 and 1.44 for predicting no change", "least_change_taken_as_resolved": "1.45 J/m²"}, "contact potential": {"bar": "missed, with an error in a change of 0.41 eV, against a bar of 0.30 and 0.82 for predicting no change", "least_change_taken_as_resolved": "0.45 eV"}}}, "warnings": ["Nothing tests how far the two crystals would react in time, or whether this interface could be grown. Other faces, endings or oxygen contents can give very different values."], "substrate": {"formula": "NiAl", "space_group": "Pm-3m", "lattice_lengths_A": [2.857, 2.857, 2.857], "face": "(110)", "cells_in_the_ending": 1, "outer_planes_before_relaxing": "NiAl, NiAl at 2.0 Å", "on_the_relaxed_bare_face": "each element's outermost atom lies at a depth of 0.0 Å for Al and 0.2 Å for Ni", "bare_work_function_eV": 4.89}, "film": {"formula": "LaMg2", "space_group": "Fd-3m", "lattice_lengths_A": [8.759, 8.759, 8.759], "face": "(110)", "cells_in_the_ending": 1, "outer_planes_before_relaxing": "La₂Mg₂, Mg₂ at 1.5 Å", "on_the_relaxed_bare_face": "each element's outermost atom lies at a depth of 0.0 Å for Mg and 0.1 Å for La", "note": "The lattice lengths are the unstrained crystal's, and the bare levels the strained film's.", "bare_work_function_eV": 3.17}, "fit": "2 cells of LaMg₂(110) on 9 of NiAl(110), with [001] along [2-21], in 103.9 Å² and 156 atoms; the film is strained by −2.1% and −2.1% in the plane and +1.7% along its normal", "values": {"work_of_separation_J_per_m2": 2.26, "shortest_distance_across_A": 2.5, "contact_potential_eV": -1.72}, "standard_errors": {}, "definitions": {"work_of_separation_J_per_m2": "The energy to part the interface into two relaxed slabs, with the film still strained.", "shortest_distance_across_A": "The shortest distance between an atom of the substrate and one of the film.", "contact_potential_eV": "The film's work function less the substrate's, on the bare faces that join."}, "search": ["the learned potential PET-MAD, with D3's dispersion, relaxed 30 placings of 3 pairs of endings, and has a work of separation of 2.34 J/m² for this one", "NiAl ends, before relaxing and in one cell of its face, in NiAl, NiAl at 2.0 Å", "LaMg₂ ends, before relaxing and in one cell of its face, in La₂Mg₂, Mg₂ at 1.5 Å"], "other_endings": ["in the same DFT with LaMg₂ ending in Mg, La₂Mg₂ at 1.5 Å (the cut goes through a plane of Mg₂, and leaves it partly filled, with Mg), which ranks 0.17 J/m² behind: contact potential −1.35 eV and work of separation 2.08 J/m², with a bare work function of 3.54 eV for LaMg₂ and Mg–Ni nearest across (its joined cell's furthest atom, of Mg, moved 0.77 Å)", "in the same DFT with LaMg₂ ending in Mg₂, La₂Mg₂ at 1.5 Å, which ranks 0.21 J/m² behind: contact potential −1.21 eV and work of separation 2.05 J/m², with a bare work function of 3.68 eV for LaMg₂ and Mg–Ni nearest across (its joined cell's furthest atom, of Mg, moved 0.77 Å)"], "bonding": "shortest distance across 2.50 Å (Mg–Ni, the film's atom first); contacts within 1.17 times their covalent radii and 0.7 Å of both atoms' shortest: Mg–Ni 4.8 per nm² at 2.50–3.08 Å, La–Ni 3.8 per nm² at 2.66–3.06 Å, Mg–Al 4.8 per nm² at 2.80–2.99 Å, La–Al 5.8 per nm² at 3.02–3.30 Å", "structure": {"cell_A": [[2.857, 8.082, 0.0], [-11.429, 4.041, 0.0], [0.0, 0.0, 38.4]], "symbols": "Ni Al Ni Al Ni Al Ni Al Ni Al Ni Al Ni Al Ni Al Ni Al Ni Al Ni Al Ni Al Ni Al Ni Al Ni Al Ni Al Ni Al Ni Al Ni Al Ni Al Ni Al Ni Al Ni Al Ni Al Ni Al Ni Al Ni Al Ni Al Ni Al Ni Al Ni Al Ni Al Ni Al Ni Al Ni Al Ni Al Ni Al Ni Al Ni Al Ni Al Ni Al Ni Al Ni Al Ni Al Ni Al Ni Al Ni Al Ni Al Ni Al Ni Al Ni Al Ni Al Ni Al Ni Al Mg Mg La La Mg Mg Mg Mg La La Mg Mg Mg Mg La La Mg Mg Mg Mg La La Mg Mg Mg Mg La La Mg Mg Mg Mg La La Mg Mg Mg Mg La La Mg Mg Mg Mg La La Mg Mg", "substrate_atoms": 108, "positions_from_the_learned_potential_A": [[-8.57, 6.06, 7.69], [-7.14, 4.04, 7.55], [-8.57, 4.04, 9.67], [-7.14, 6.06, 9.61], [-8.57, 6.06, 11.64], [-7.14, 4.04, 11.65], [-8.57, 4.04, 13.68], [-7.15, 6.06, 13.66], [-8.57, 6.06, 15.68], [-7.15, 4.05, 15.73], [-8.59, 4.07, 17.82], [-7.08, 6.08, 17.69], [-8.57, 10.1, 7.69], [-7.14, 8.09, 7.55], [-8.57, 8.08, 9.67], [-7.14, 10.1, 9.61], [-8.57, 10.1, 11.64], [-7.14, 8.08, 11.65], [-8.58, 8.09, 13.68], [-7.14, 10.1, 13.66], [-8.59, 10.11, 15.65], [-7.18, 8.09, 15.69], [-8.54, 8.05, 17.8], [-7.14, 10.11, 17.66], [-5.71, 6.06, 7.69], [-4.29, 4.04, 7.55], [-5.72, 4.04, 9.67], [-4.29, 6.06, 9.61], [-5.71, 6.06, 11.64], [-4.29, 4.04, 11.65], [-5.74, 4.05, 13.65], [-4.29, 6.06, 13.63], [-5.7, 6.07, 15.65], [-4.31, 4.05, 15.61], [-5.64, 4.02, 17.65], [-4.27, 6.09, 17.75], [-5.71, 10.1, 7.69], [-4.29, 8.09, 7.55], [-5.72, 8.08, 9.67], [-4.29, 10.1, 9.61], [-5.71, 10.1, 11.64], [-4.29, 8.08, 11.65], [-5.72, 8.08, 13.66], [-4.29, 10.1, 13.64], [-5.69, 10.1, 15.66], [-4.23, 8.09, 15.67], [-5.66, 8.11, 17.54], [-4.27, 10.14, 17.74], [-2.86, 6.06, 7.69], [-1.43, 4.04, 7.55], [-2.86, 4.04, 9.67], [-1.43, 6.06, 9.61], [-2.86, 6.06, 11.64], [-1.43, 4.04, 11.65], [-2.85, 4.04, 13.64], [-1.42, 6.06, 13.65], [-2.88, 6.06, 15.63], [-1.42, 4.03, 15.62], [-2.87, 4.03, 17.5], [-1.49, 6.05, 17.6], [-5.71, 2.02, 7.69], [-1.43, 8.09, 7.55], [-2.86, 8.08, 9.67], [-4.29, 2.02, 9.61], [-2.86, 10.1, 11.64], [-1.43, 8.08, 11.65], [-2.85, 8.08, 13.66], [-4.29, 2.02, 13.65], [-5.73, 2.04, 15.63], [-1.43, 8.08, 15.7], [-2.83, 8.11, 17.8], [-4.23, 2.03, 17.56], [0.0, 2.02, 7.69], [-10.0, 4.04, 7.55], [2.86, 8.08, 9.67], [-10.0, 6.06, 9.61], [0.0, 2.02, 11.64], [-10.0, 4.04, 11.65], [-11.42, 4.04, 13.66], [-9.99, 6.06, 13.67], [-0.01, 2.01, 15.66], [-9.97, 4.04, 15.7], [2.79, 8.06, 17.54], [-10.06, 6.06, 17.7], [0.0, 6.06, 7.69], [1.43, 4.04, 7.55], [-0.0, 4.04, 9.67], [1.43, 6.06, 9.61], [0.0, 6.06, 11.64], [1.43, 4.04, 11.65], [0.02, 4.04, 13.66], [1.43, 6.06, 13.65], [0.01, 6.05, 15.64], [-9.99, 8.08, 15.73], [-0.08, 4.07, 17.65], [1.44, 6.02, 17.73], [-2.86, 2.02, 7.69], [1.43, 8.09, 7.55], [-0.0, 8.08, 9.67], [-1.43, 2.02, 9.61], [-2.86, 2.02, 11.64], [1.43, 8.08, 11.65], [-0.01, 8.08, 13.66], [-1.42, 2.02, 13.63], [-2.83, 2.02, 15.62], [1.38, 8.08, 15.65], [-0.01, 8.07, 17.76], [-1.45, 2.01, 17.79], [-2.03, 1.71, 30.84], [-3.52, 6.54, 30.85], [-1.0, 4.6, 29.33], [-4.56, 3.66, 29.33], [-4.21, 9.18, 29.35], [-1.35, 8.17, 29.35], [-3.5, 6.64, 27.8], [-2.06, 1.62, 27.8], [-2.42, 9.67, 26.25], [-0.28, 6.68, 26.25], [-2.77, 4.14, 26.24], [-5.63, 5.14, 26.24], [-2.04, 1.63, 24.72], [-3.52, 6.64, 24.7], [-0.97, 4.67, 23.09], [-4.6, 3.6, 23.04], [-4.22, 9.16, 23.17], [-1.35, 8.18, 23.27], [-3.5, 6.6, 21.59], [-2.03, 1.69, 21.65], [-2.32, 9.73, 20.38], [-0.33, 6.7, 20.35], [-2.73, 4.16, 19.97], [-5.72, 4.95, 20.06], [-7.74, 3.73, 30.84], [-9.24, 8.56, 30.85], [-6.71, 6.62, 29.33], [-10.27, 5.68, 29.33], [1.5, 7.16, 29.35], [-7.07, 10.19, 29.35], [-9.21, 8.66, 27.8], [-7.77, 3.64, 27.8], [-8.14, 11.69, 26.25], [-5.99, 8.7, 26.25], [-8.49, 6.16, 26.24], [0.08, 3.12, 26.24], [-7.79, 3.62, 24.68], [-9.19, 8.69, 24.69], [-6.73, 6.61, 23.04], [-10.24, 5.69, 23.08], [1.53, 7.2, 23.2], [-7.06, 10.18, 23.12], [-9.15, 8.76, 21.51], [-7.86, 3.52, 21.47], [-8.21, 11.94, 20.15], [-5.97, 8.39, 20.16], [-8.53, 6.12, 20.08], [0.17, 3.3, 20.07]], "relaxed_positions_A": [[-8.57, 6.06, 7.69], [-7.14, 4.04, 7.55], [-8.57, 4.04, 9.67], [-7.14, 6.06, 9.61], [-8.57, 6.06, 11.64], [-7.14, 4.04, 11.65], [-8.57, 4.04, 13.67], [-7.15, 6.06, 13.68], [-8.57, 6.06, 15.71], [-7.16, 4.05, 15.75], [-8.59, 4.07, 17.84], [-7.07, 6.07, 17.72], [-8.57, 10.1, 7.69], [-7.14, 8.09, 7.55], [-8.57, 8.08, 9.67], [-7.14, 10.1, 9.61], [-8.57, 10.1, 11.64], [-7.14, 8.08, 11.65], [-8.58, 8.09, 13.67], [-7.14, 10.1, 13.67], [-8.59, 10.11, 15.68], [-7.18, 8.08, 15.71], [-8.53, 8.05, 17.82], [-7.14, 10.11, 17.68], [-5.71, 6.06, 7.69], [-4.29, 4.04, 7.55], [-5.72, 4.04, 9.67], [-4.29, 6.06, 9.61], [-5.71, 6.06, 11.64], [-4.29, 4.04, 11.65], [-5.74, 4.04, 13.65], [-4.29, 6.06, 13.64], [-5.7, 6.07, 15.69], [-4.3, 4.05, 15.61], [-5.61, 4.03, 17.65], [-4.25, 6.09, 17.78], [-5.71, 10.1, 7.69], [-4.29, 8.09, 7.55], [-5.72, 8.08, 9.67], [-4.29, 10.1, 9.61], [-5.71, 10.1, 11.64], [-4.29, 8.08, 11.65], [-5.73, 8.08, 13.67], [-4.29, 10.1, 13.65], [-5.69, 10.09, 15.68], [-4.24, 8.09, 15.66], [-5.64, 8.12, 17.57], [-4.27, 10.16, 17.76], [-2.86, 6.06, 7.69], [-1.43, 4.04, 7.55], [-2.86, 4.04, 9.67], [-1.43, 6.06, 9.61], [-2.86, 6.06, 11.64], [-1.43, 4.04, 11.65], [-2.85, 4.04, 13.63], [-1.43, 6.06, 13.66], [-2.89, 6.06, 15.66], [-1.42, 4.03, 15.63], [-2.87, 4.03, 17.53], [-1.49, 6.05, 17.62], [-5.71, 2.02, 7.69], [-1.43, 8.09, 7.55], [-2.86, 8.08, 9.67], [-4.29, 2.02, 9.61], [-2.86, 10.1, 11.64], [-1.43, 8.08, 11.65], [-2.85, 8.08, 13.64], [-4.29, 2.02, 13.65], [-5.74, 2.04, 15.65], [-1.44, 8.08, 15.67], [-2.83, 8.12, 17.74], [-4.23, 2.02, 17.56], [0.0, 2.02, 7.69], [-10.0, 4.04, 7.55], [2.86, 8.08, 9.67], [-10.0, 6.06, 9.61], [0.0, 2.02, 11.64], [-10.0, 4.04, 11.65], [-11.41, 4.04, 13.67], [-10.0, 6.06, 13.68], [-0.02, 2.01, 15.71], [-9.97, 4.04, 15.73], [2.76, 8.05, 17.58], [-10.05, 6.05, 17.74], [0.0, 6.06, 7.69], [1.43, 4.04, 7.55], [-0.0, 4.04, 9.67], [1.43, 6.06, 9.61], [0.0, 6.06, 11.64], [1.43, 4.04, 11.65], [0.03, 4.04, 13.65], [1.43, 6.06, 13.66], [0.01, 6.05, 15.68], [-9.99, 8.07, 15.75], [-0.1, 4.06, 17.65], [1.44, 5.99, 17.76], [-2.86, 2.02, 7.69], [1.43, 8.09, 7.55], [-0.0, 8.08, 9.67], [-1.43, 2.02, 9.61], [-2.86, 2.02, 11.64], [1.43, 8.08, 11.65], [-0.01, 8.08, 13.65], [-1.41, 2.02, 13.64], [-2.81, 2.02, 15.65], [1.39, 8.07, 15.65], [-0.02, 8.04, 17.7], [-1.47, 2.0, 17.84], [-2.02, 1.71, 31.08], [-3.51, 6.55, 31.08], [-0.99, 4.6, 29.56], [-4.55, 3.67, 29.56], [-4.2, 9.18, 29.58], [-1.34, 8.18, 29.58], [-3.49, 6.64, 28.03], [-2.05, 1.63, 28.03], [-2.41, 9.68, 26.48], [-0.27, 6.69, 26.48], [-2.77, 4.14, 26.47], [-5.63, 5.15, 26.47], [-2.03, 1.64, 24.89], [-3.51, 6.65, 24.89], [-0.96, 4.6, 23.29], [-4.56, 3.7, 23.26], [-4.22, 9.15, 23.33], [-1.34, 8.19, 23.41], [-3.46, 6.57, 21.8], [-2.05, 1.73, 21.82], [-2.34, 9.6, 20.37], [-0.3, 6.84, 20.36], [-2.72, 4.17, 20.01], [-5.72, 4.89, 20.09], [-7.73, 3.73, 31.08], [-9.23, 8.57, 31.08], [-6.7, 6.62, 29.56], [-10.27, 5.69, 29.56], [1.51, 7.16, 29.58], [-7.06, 10.2, 29.58], [-9.21, 8.66, 28.03], [-7.76, 3.65, 28.03], [-8.13, 11.7, 26.48], [-5.98, 8.71, 26.48], [-8.48, 6.16, 26.47], [0.09, 3.13, 26.47], [-7.79, 3.63, 24.86], [-9.18, 8.69, 24.87], [-6.76, 6.53, 23.2], [-10.21, 5.77, 23.22], [1.54, 7.22, 23.35], [-7.06, 10.19, 23.29], [-9.15, 8.78, 21.66], [-7.83, 3.51, 21.62], [-8.24, 11.92, 20.2], [-5.91, 8.41, 20.19], [-8.51, 6.13, 20.13], [0.2, 3.38, 20.09]], "largest_force_eV_per_A": 0.025}, "run_times": ["structure search with the learned potential PET-MAD and D3 (156 atoms): 304 s on 16 vCPUs (AMD EPYC).", "r²SCAN+rVV10 relaxation of a slab in our DFT code, 7 runs (48 to 156 atoms): 73 to 711 s each on 16 vCPUs (AMD EPYC, Intel Xeon).", "r²SCAN+rVV10 single point of a slab in our DFT code, 7 runs (48 to 156 atoms): 66 to 607 s each on 16 vCPUs (AMD EPYC, Intel Xeon)."]}